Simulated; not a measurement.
{"formula": "TaNb14Sb", "space_group": "P4/mmm", "property": "orbital make-up of the electronic states", "method": {"name": "r²SCAN, with Löwdin's projections of the states", "program": "our DFT code", "known_error": "In our tests on 61 crystals, our DFT code and VASP agreed within 0.05 eV on a centre and 1 point on a share nine times in ten, but another choice of orbitals often changes a share by 10 to 60% of itself, and typically moves a centre by 0.1 eV, or by 0.3 for an early metal's d and 0.7 for a metal's p."}, "notes": ["Our DFT code projects the states on free atoms' orbitals, made orthogonal by Löwdin's method, and our own script averages over energy, so counts and shares are approximate.", "A shell's centre is the mean energy of the middle 80% of its filled states, over all its element's atoms, and its marks are the means around their 10% and 90% points. Its count includes its share of the bonds, so a formally empty shell has one too.", "Energies are from the Fermi level, and states are counted down to −17 eV. A shell may have gaps between its marks, so its centre is a mean and needn't be a level. Weight in a distant band can pull a mark far out, and the centre too.", "Densities of states are of both spins, and are converged to about 5%, except beside narrow peaks and in dips. Those at the Fermi level are averaged over about 0.1 eV, so beside a steep edge they take in its tail.", "The rest of the states lies in shells that aren't named, such as most elements' outer s, or in no orbital, as between the atoms. Most metals' empty p shells aren't projected on, so their neighbours' counts and shares take in part of that weight.", "These states are calculated without spin–orbit coupling, which would split Sb 5p and Ta 5d."], "values": {"filled_shells": {"Ta 5d": {"electrons_per_atom": 3.9, "centre_eV": -1.75, "lower_mark_eV": -3.2, "upper_mark_eV": -0.4}, "Nb 4d": {"electrons_per_atom": 4.3, "centre_eV": -1.72, "lower_mark_eV": -3.5, "upper_mark_eV": -0.3}, "Sb 5s": {"electrons_per_atom": 1.4, "centre_eV": -10.79, "lower_mark_eV": -10.9, "upper_mark_eV": -7.4}, "Sb 5p": {"electrons_per_atom": 3.4, "centre_eV": -4.31, "lower_mark_eV": -5.4, "upper_mark_eV": -1.5}}, "states_at_the_fermi_level_per_eV_per_atom": 1.1, "mean_states_per_eV_per_atom_in_ranges_from_the_fermi_level": {"−1.5 to 0 eV": 1.35, "−0.3 to 0 eV": 1.36, "0 to 0.3 eV": 0.91, "0 to 1.5 eV": 0.64}, "shares_at_the_fermi_level_percent": {"Nb 4d": 78, "Ta 5d": 5, "Sb 5p": 1, "Sb 5s": 1, "the rest": 14}, "states_at_the_fermi_level_per_eV_per_atom_of_its_element": {"Ta 5d": 0.94, "Nb 4d": 0.99, "Sb 5s": 0.14, "Sb 5p": 0.22}}, "structure": {"cell": {"a": 6.634, "c": 6.641}, "sites": [["Ta", "1a", 0, 0, 0], ["Nb", "1b", 0, 0, 0.5], ["Nb", "1d", 0.5, 0.5, 0.5], ["Nb", "2e", 0, 0.5, 0.5], ["Nb", "2f", 0, 0.5, 0], ["Nb", "8r", 0.2456, 0.2456, 0.2552], ["Sb", "1c", 0.5, 0.5, 0]], "relaxed_in": "r²SCAN", "starting_structure": "a calculated one from the Alexandria database"}, "ground_state": {"method": "r²SCAN", "program": "our DFT code", "energy_above_hull_meV_per_atom": 48, "magnetic_order": "none"}, "notes_on_the_results": {"notes": ["Within 1.5 eV of the Fermi level the density of states, per eV and atom and averaged over about 0.1 eV, is highest (1.84) at the lower end of that range. Within 1.5 eV of the Fermi level it is lowest (0.34) at +1.10 eV."]}, "run_times": {"this_property": ["Our DFT code, r²SCAN single point with density of states (16 atoms, 6×6×6 k-mesh, 10×10×10 k-mesh for the density of states): 28 s on 16 vCPUs (AMD EPYC)."]}}